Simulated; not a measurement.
{"formula": "CsRb2MgCl5", "space_group": "Immm", "property": "spin–orbit splittings at the band edges", "method": {"name": "r²SCAN with spin–orbit coupling", "program": "dft", "known_error": "In our tests on 11 semiconductors with no atom heavier than tellurium, r²SCAN's split-off energies were typically 5% under the measured ones (in Carrier and Wei, arXiv:cond-mat/0403409), while its gaps are usually too narrow, and its spin splittings have had only one test against measurement (Sakano et al., arXiv:1205.3005)."}, "notes": ["The bands, and so the gap, were made self-consistent with spin–orbit coupling, with no atom moved.", "The crystal has an inversion, which with time reversal keeps every level twofold, so no band's spins are split.", "Coordinates of k are in the reciprocal axes of the conventional cell.", "The remaining notes are on the crystal's structure and ground state.", "The gap of a halide in r²SCAN+rVV10 is typically 25 to 35% too narrow, by our tests."], "values": {"r²SCAN_gap_without_the_coupling_eV": 5.43, "r²SCAN_gap_with_the_coupling_eV": 5.43, "valence_top_at": "zone-boundary point k = (0, 0, 1)", "conduction_bottom_at": "Γ", "valence_spin_splitting_meV": 0, "valence_spin_splitting_coefficient_α_eV_Å": 0, "conduction_spin_splitting_meV": 0, "conduction_spin_splitting_coefficient_α_eV_Å": 0}, "structure": {"cell": {"a": 4.936, "b": 7.466, "c": 15.1}, "sites": [["Cs", "2a", 0, 0, 0], ["Rb", "4j", 0.5, 0, 0.2891], ["Mg", "2c", 0.5, 0.5, 0], ["Cl", "2d", 0.5, 0, 0.5], ["Cl", "8l", 0, 0.2367, 0.38]], "relaxed_in": "r²SCAN+rVV10", "starting_structure": "a calculated one from the Alexandria database"}, "ground_state": {"method": "r²SCAN+rVV10", "program": "dft", "energy_above_hull_meV_per_atom": 9, "magnetic_order": "none"}, "notes_on_the_results": {"notes": ["Without the coupling, neither edge is a threefold level that lies clear of the other bands, so no split-off energy is given."]}, "run_times": {"this_property": ["r²SCAN single point, 2 runs (9 atoms): 4 s (45 k-points) and 8 s (135 k-points) on 4 vCPUs (AMD EPYC).", "r²SCAN single point with band energies, 2 runs (9 atoms, 45 k-points): 5 s (bands at 8 k-points) and 8 s (bands at 43 k-points) on 4 vCPUs (AMD EPYC).", "r²SCAN+SOC single point with band energies (9 atoms, 45 k-points, with a search for the band edges over many further k-points): 10 s on 16 vCPUs (Intel Xeon).", "Together these used 4.3 vCPU-minutes."]}}